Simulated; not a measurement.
{"formula": "Nb3SIBr6", "space_group": "P3m1", "property": "electric field gradients and quadrupole couplings", "method": {"name": "r²SCAN+rVV10", "program": "dft", "known_error": "In our tests on 74 crystals, 83 quadrupole couplings of various elements lay typically 10% from the measured ones, and within 25% four times in five, though small ones can be far off."}, "notes": ["The gradients are for atoms at rest. Vzz is the tensor's principal value of largest size. A coupling is the size of eQVzz/h, for the isotope's tabulated quadrupole moment Q (Stone, IAEA, INDC(NDS)-0833, 2021). A site's number counts its element's sites in the structure's order.", "Spin–orbit coupling is left out, which can move the gradients at and beside I. In our tests it moved some heavy elements' by next to nothing, and Bi's in Bi₂Se₃ by over half."], "caution": "Some of these results are doubtful; see the notes after them.", "values": {"sites": {"Nb": {"Vzz_1e21_V_per_m2": -11.6, "asymmetry": 0.02, "isotope": "93Nb", "quadrupole_coupling_size_MHz": 89.8, "highest_NQR_line_MHz": 15.0}, "S": {"Vzz_1e21_V_per_m2": -2.22, "asymmetry": 0.0, "isotope": "33S", "quadrupole_coupling_size_MHz": 3.72, "highest_NQR_line_MHz": 1.86}, "I": {"Vzz_1e21_V_per_m2": -7.97, "asymmetry": 0.0, "isotope": "127I", "quadrupole_coupling_size_MHz": 133, "highest_NQR_line_MHz": 39.8}, "Br1": {"Vzz_1e21_V_per_m2": 18.4, "asymmetry": 0.9, "Vzz_axis": "at right angles to c", "isotope": "79Br", "quadrupole_coupling_size_MHz": 138, "highest_NQR_line_MHz": 77.5}, "Br2": {"Vzz_1e21_V_per_m2": -12.9, "asymmetry": 0.55, "Vzz_axis": "at 89° to its shortest bond (to Nb)", "isotope": "79Br", "quadrupole_coupling_size_MHz": 96.4, "highest_NQR_line_MHz": 50.6}}}, "structure": {"cell": {"a": 7.209, "c": 6.353}, "sites": [["Nb", "3d", 0.133, 0.867, 0], ["S", "1a", 0, 0, 0.2734], ["I", "1b", "1/3", "2/3", 0.7482], ["Br", "3d", 0.5016, 0.4984, 0.2224], ["Br", "3d", 0.8325, 0.1675, 0.735]], "relaxed_in": "r²SCAN+rVV10", "starting_structure": "a calculated one, made by putting other elements into a structure from the Materials Project or the Crystallography Open Database and relaxing it with the learned potential PET-OMat"}, "ground_state": {"method": "r²SCAN+rVV10", "program": "dft", "energy_above_hull_meV_per_atom": 3, "magnetic_order": "none"}, "notes_on_the_results": {"notes": ["By Löwdin's projections, Br1's p orbital along the axis of Vzz holds 1.68 electrons, and the two across it 1.83 each on average; Br2's p orbital along the axis of Vzz holds 1.79 electrons, and the two across it 1.68 each on average. These counts move charge from anions to cations, so they compare only between sites with like neighbours, and to about 0.03 electron. In our tests an imbalance of under 0.2 electron followed the gradient poorly.", "Where the asymmetry is near 1, Vzz's sign and axis say little.", "The remaining notes are on the crystal's structure and ground state.", "At its size, the gap in r²SCAN+rVV10 is typically 20 to 40% too narrow, by our tests, and can be under half the real one."]}, "run_times": {"this_property": ["r²SCAN+rVV10 single point with electric field gradients (11 atoms, 150 k-points): 49 s on 4 vCPUs (Intel Xeon).", "r²SCAN+rVV10 single point (11 atoms, 150 k-points): 62 s on 4 vCPUs (Intel Xeon).", "Together these used 7.4 vCPU-minutes."]}}